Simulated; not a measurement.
{"formula": "ScCrNbO6", "space_group": "P-31c", "property": "relaxed structure and formation energy", "method": {"name": "r²SCAN+U (U = 1 eV on Cr)", "program": "dft", "known_error": "On oxides and halides with a U in our tests, it missed measured formation enthalpies by 0.03 eV per atom and volumes by 1% on average. Its competing phases and elements may have used any of our builds. Put on one zero, their energies agreed within 0.13 meV per atom in nine of ten, but about one magnetic run in fifty ended in another state."}, "notes": ["A learned potential took the relaxation's first steps, and DFT finished it. No distortion of lower symmetry was looked for, except any that an order of spins or orbitals brings, so the crystal may be unstable against one.", "The hull is built from a list of measured and predicted phases of these elements, in the same method. Most of those were relaxed by a learned potential and then loosely by DFT, which in a few left the potential's cell as it was.", "The energies of the metals with a U, and of O₂, F₂ and Cl₂, each have a shift that is fitted to measured formation enthalpies.", "Our list of phases has no other structure of this formula, so none was compared.", "r²SCAN+U can choose the wrong magnetic order, or give one to a crystal that really has none."], "caution": "Some of these results are doubtful; see the notes after them.", "structure": {"cell": {"a": 5.031, "c": 9.1}, "sites": [["Sc", "2b", 0, 0, 0], ["Cr", "2c", "1/3", "2/3", 0.25], ["Nb", "2d", "2/3", "1/3", 0.25], ["O", "12i", 0.0105, 0.3538, 0.1343]], "relaxed_in": "r²SCAN+U (U = 1 eV on Cr)", "before_relaxation": {"source": "a calculated one from the Alexandria database", "space_group": "P-31c", "cell": {"a": 5.098, "c": 9.224}, "sites": [["Sc", "2b", 0, 0, 0], ["Cr", "2c", "1/3", "2/3", 0.25], ["Nb", "2d", "2/3", "1/3", 0.25], ["O", "12i", 0.0103, 0.3523, 0.1338]]}}, "values": {"formation_energy_eV_per_atom": -2.895, "energy_above_hull_meV_per_atom": 104, "band_gap_eV": 0.46, "gap_is_direct": false, "least_direct_gap_eV": 0.54, "density_g_per_cm3": 4.76, "volume_Å3_per_atom": 11.08, "magnetic_order": "ferromagnetic", "kind_of_order_is_decided_in_this_method": true, "net_moment_μB_per_formula_unit": 2.0, "dimensions_of_bonding": 3, "is_polar": false, "nearest_neighbours_Å": {"Cr–O": 1.92, "Nb–O": 1.98, "Sc–O": 2.14}, "neighbours": {"Sc": "6 O at 2.14 Å [ScO₆ octahedron]", "Cr": "6 O at 1.92 Å [CrO₆ octahedron, angles 85 to 93°]", "Nb": "6 O at 1.98 Å [NbO₆ octahedron, angles 82 to 94°]", "O": "1 Cr at 1.92 Å, 1 Nb at 1.98 Å and 1 Sc at 2.14 Å"}, "shortest_distances_of_other_pairs_Å": {"Cr–Nb": 2.9, "Sc–Cr": 3.69, "Sc–Nb": 3.69}, "lowest_mixture_of_other_formulas": [{"formula": "ScNbO4", "space_group": "P2/c", "share_of_atoms": 0.667, "formation_energy_eV_per_atom": -3.459, "structure_is_from": "the Materials Project"}, {"formula": "CrO2", "space_group": "P4_2/mnm", "share_of_atoms": 0.333, "formation_energy_eV_per_atom": -2.077, "structure_is_from": "the Materials Project"}], "energy_above_that_mixture_meV_per_atom": 104}, "notes_on_the_results": {"notes": ["Through its 6 O, Sc shares corners with 6 Cr and 6 Nb. Through its 6 O, Cr shares edges with 3 Nb, and corners with 6 Sc. Through its 6 O, Nb shares edges with 3 Cr, and corners with 6 Sc.", "The formation energy is relative to hcp Sc (ferromagnetic in r²SCAN, unlike the real metal; the moments lower that metal by about 40 meV per Sc atom), Cr's fitted energy, bcc Nb and O₂'s fitted energy.", "Occupations of the d shells' natural orbitals, out of 1 for each spin, with U = 1 eV on Cr: Cr, majority 0.97 × 2, 0.39 × 2, 0.35 and minority 0.33 × 2, 0.19, 0.15 × 2.", "The electrons with a U may settle in several states, and this is the lowest that a search found in this cell.", "The band gap is indirect, from M to Γ. Both edges of the gap belong to the majority spin. The least direct gap within one spin lies at Γ.", "In our tests on oxides of tetravalent or pentavalent Cr, so narrow a gap in r²SCAN with a U was typically a quarter of HSE06's. So it may be several times too narrow, though the only one that we could set against measurement was too wide."]}, "run_times": {"relaxation_and_ground_state": ["The learned potential PET-OMat, first guess at the structure, which DFT may not use (18 atoms): 14 s on 4 vCPUs (Intel Xeon).", "r²SCAN+U single point, 15 runs (18 atoms): from 10 s (32 k-points, spin-polarised, light settings) to 34 s (48 k-points, spin-polarised) on 4 vCPUs (AMD EPYC), summing to 4.7 min.", "r²SCAN+U single point, 10 runs (spin-polarised): from 11 s (18 atoms, 192 k-points, light settings) to 41 s (36 atoms, 96 k-points, light settings) on 16 vCPUs (AMD EPYC), summing to 4.0 min.", "r²SCAN+U search for the lowest filling of the orbitals, 2 runs (18 atoms, 18 k-points, spin-polarised, light settings): 10 to 50 s each on 4 vCPUs (AMD EPYC).", "r²SCAN+U relaxation (18 atoms, 144 k-points, spin-polarised, 6 steps): 18 s on 16 vCPUs (AMD EPYC).", "r²SCAN+U single point with band energies, 2 runs (18 atoms, 256 k-points, spin-polarised): 14 s (bands at 9 k-points) and 16 s (bands at 72 k-points) on 16 vCPUs (AMD EPYC).", "Together these used 1.7 vCPU-hours."]}}